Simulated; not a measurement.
{"material": "amorphous SiO₂/largely crystalline HfO₂ with an oxide layer of 75% Ta and 25% Al", "family": "dipole layers between amorphous silica and largely crystalline hafnia", "design": {"dopant": "Al", "codopant": "Ta", "share": 75}, "added_cations_1e14_per_cm2": {"Al": 1.81, "Ta": 5.44}, "method": "Learned potentials made this structure. NEP89 quenched the two films, and PET-MAD relaxed them, and then, with every mass set to 25 u, melted the middle of the stack at 5000 K, held it at 3200 K for 4.5 ps, cooled it to 1400 K in 9 ps and then to 100 K, and relaxed it. r²SCAN at 500 eV (PAW, Γ point, dipole correction) then relaxed it for up to 12 steps, towards 0.12 eV/Å. Atoms tagged 0 stayed where the potentials put them, and those tagged 2 moved as one body. The undoped stacks' and crystalline oxides' values were calculated beforehand in the DFT code, with the same PAW files. A threshold shift is the vacuum step of a blank, which is the same stack with a layer of HfO₂, less this stack's.", "check_against_measurements": "This method missed its check: for six elements, differences between mean shifts were 0.32 V off, where 0.25 was allowed and predicting no change gives 0.44. That supports a large change's direction, and not its size. The other quantities are unchecked. Measured with Al alone, in other stacks: +40 mV for each 10¹⁴/cm² (Suarez-Segovia et al., IEEE Electron Device Letters), and +0.12 V for 0.56 nm of its oxide (Zheng et al., IEEE Transactions on Electron Devices, 2022).", "limits": "There is no silicon channel, gate metal or fixed charge, and the layer was put at the interface by hand. The potentials have no explicit long-range electrostatics. PET-MAD's energies favour large dipoles more than r²SCAN's do, so it probably exaggerates differences between layers. The slab's free faces can set its gap. The melt's height is fixed by an assumed volume for each oxide, which the added thickness mostly repeats.", "note": "This is one small glass. Its step scatters from glass to glass by 0.6 to 1.2 V, depending on the layer, so only the mean of many is a prediction. A state's shares are as the DFT code divides it among the atoms, and another division would give other shares.", "zero_of_the_shifts": "The blank only adds HfO₂ to HfO₂, which should shift nothing, yet its vacuum step lies 0.26 ± 0.05 V from that of the stack with no layer, for an unknown cause. So the zero of these shifts is unsure by about that much, and those from the blank were mostly more negative than the measured ones.", "threshold_shift_of_all_cells_V": {"mean": 0.017, "standard_error": 0.079, "cells": 126, "mean_from_the_stack_with_no_layer": 0.278}, "r2SCAN": {"vacuum_step_hafnia_less_silica_eV": -1.101, "slab_gap_eV": 3.665, "highest_filled_state_shares": {"Si": 0.0, "O": 0.95, "Hf": 0.05, "Al": 0.0, "Ta": 0.0}, "lowest_empty_state_shares": {"Si": 0.01, "O": 0.33, "Hf": 0.02, "Al": 0.01, "Ta": 0.63}, "threshold_shift_V": -0.92, "largest_force_left_eV_per_angstrom": 0.1, "dopants": {"Al": {"effective_coordination_number": 4.45, "oxygen_bond_angstrom": 1.807, "share_of_its_oxygens_on_Si": 0.29, "share_of_its_oxygens_on_Hf": 0.43}, "Ta": {"effective_coordination_number": 4.66, "oxygen_bond_angstrom": 1.919, "share_of_its_oxygens_on_Si": 0.15, "share_of_its_oxygens_on_Hf": 0.58}}, "Si_O_Si_bridges": 43, "oxygens_on_one_Si": 10, "O_O_bonds": 0}, "structure_from_the_learned_potentials": {"cell_angstrom": [10.5, 10.5, 29.0], "elements": "Si O O Si O O Si O O O O O O O O O O O Si Si O Si O O O O Si Si O O Si O O Si Si O Si O Si Si O O O O Si Si O O O O O O O Si Si O O O Si Si Si O O Si O O O Si O O O Si O Hf Hf O Hf O O O Hf O O Hf O O O O O O Hf Hf Hf O O O O Hf O Hf Hf O O Hf Hf O O Hf O Hf Hf O Hf O Hf O Hf O O O O O Hf O O Hf O O O Hf O O O O O O O O O O O Hf O Hf O Al O O O O O O O O Ta O Al Ta Ta O O Ta Ta O Ta O O O O O", "tags": "11011001011100100110111101100100010001010000011110010010001101101000101011122212211221222112121122221112122112222112111122112212112121122122111211111111111111111111111111", "positions_angstrom": [[5.047, 1.862, 13.108], [3.603, 6.841, 9.495], [6.627, 9.704, 5.206], [9.068, 2.546, 11.258], [9.068, 6.125, 11.486], [6.718, 4.893, 7.4], [4.509, 2.993, 8.114], [5.871, 2.946, 8.974], [7.6, 8.615, 7.498], [9.937, 1.36, 11.942], [7.587, 4.767, 9.89], [6.536, 10.366, 9.569], [5.556, 5.339, 5.063], [1.045, 4.351, 5.724], [3.987, 9.531, 9.566], [8.348, 3.036, 8.064], [1.243, 9.675, 5.337], [6.548, 5.559, 12.084], [1.947, 5.011, 12.035], [0.204, 8.68, 6.114], [4.631, 7.981, 11.623], [6.734, 0.747, 10.922], [3.699, 2.647, 13.407], [0.268, 7.46, 9.888], [4.457, 6.346, 7.183], [7.857, 1.809, 10.52], [4.56, 8.059, 10.015], [7.862, 9.688, 6.283], [9.864, 2.401, 6.027], [1.728, 4.423, 10.504], [4.021, 10.445, 8.223], [7.293, 3.114, 5.615], [2.915, 6.08, 5.09], [1.018, 3.177, 9.723], [3.371, 5.82, 8.246], [4.822, 3.277, 6.534], [7.117, 3.914, 8.644], [8.718, 8.973, 9.661], [1.555, 5.878, 5.98], [7.896, 5.039, 11.445], [3.652, 4.265, 8.663], [3.831, 10.454, 5.103], [1.917, 5.953, 7.561], [3.85, 1.557, 8.312], [6.113, 4.17, 6.062], [0.793, 0.677, 11.286], [6.111, 7.857, 9.494], [1.38, 0.059, 12.678], [5.467, 1.538, 11.536], [1.891, 1.73, 5.956], [5.171, 9.845, 7.241], [1.606, 1.824, 10.458], [8.015, 0.734, 6.772], [0.844, 2.901, 6.46], [10.365, 7.038, 11.391], [9.223, 9.119, 5.605], [2.683, 10.059, 7.388], [0.941, 3.118, 8.074], [10.315, 8.888, 9.274], [7.212, 8.954, 9.04], [2.395, 0.167, 5.901], [1.422, 4.11, 13.25], [4.797, 7.494, 14.487], [8.362, 2.306, 6.593], [0.498, 10.072, 10.143], [4.749, 7.971, 5.184], [0.517, 7.113, 5.722], [4.431, 6.442, 5.569], [3.502, 5.354, 12.312], [0.293, 8.938, 7.721], [9.972, 3.28, 10.163], [5.069, 9.499, 5.642], [6.375, 9.181, 15.512], [9.678, 0.398, 18.166], [4.997, 6.452, 12.792], [3.72, 9.086, 22.117], [4.838, 7.337, 22.406], [6.203, 0.334, 23.878], [2.385, 7.071, 19.747], [3.719, 5.591, 22.118], [4.835, 0.336, 22.404], [8.285, 1.829, 18.25], [2.467, 3.516, 16.183], [7.501, 9.08, 23.507], [3.72, 2.088, 22.116], [7.807, 7.574, 19.492], [8.971, 5.583, 22.118], [6.247, 2.08, 21.92], [8.645, 0.33, 23.929], [6.434, 5.359, 14.87], [9.24, 7.426, 18.275], [2.253, 9.084, 23.511], [1.036, 5.545, 19.854], [3.396, 3.838, 23.93], [2.928, 8.986, 18.302], [2.795, 1.848, 18.039], [8.645, 3.829, 23.928], [4.835, 3.839, 22.404], [8.65, 7.332, 23.935], [7.498, 2.08, 23.504], [6.72, 1.979, 19.804], [2.413, 0.294, 20.023], [2.283, 9.329, 14.944], [2.25, 2.087, 23.506], [4.339, 9.464, 14.856], [0.954, 3.837, 23.88], [8.972, 9.08, 22.117], [1.419, 8.911, 19.807], [8.175, 3.971, 16.57], [10.089, 7.332, 22.409], [10.085, 3.832, 22.405], [1.001, 9.075, 21.927], [7.5, 5.581, 23.507], [10.44, 0.499, 20.042], [6.666, 9.095, 19.953], [3.402, 7.339, 23.937], [3.984, 0.207, 18.64], [5.577, 6.959, 17.096], [7.123, 1.52, 15.783], [5.095, 0.326, 20.341], [6.249, 9.078, 21.923], [6.208, 7.332, 23.88], [1.376, 2.092, 19.852], [3.663, 5.533, 17.988], [6.204, 3.835, 23.878], [2.25, 5.587, 23.51], [0.062, 8.95, 18.297], [0.997, 2.08, 21.922], [7.631, 3.769, 19.725], [9.045, 3.715, 18.435], [6.248, 5.582, 21.922], [8.117, 9.741, 17.534], [0.998, 5.581, 21.924], [10.378, 3.747, 20.268], [7.517, 7.726, 13.725], [3.396, 0.338, 23.928], [8.97, 2.079, 22.114], [1.424, 1.797, 14.813], [0.959, 7.331, 23.885], [0.954, 0.336, 23.879], [10.423, 7.333, 20.269], [4.196, 7.402, 18.588], [5.08, 7.551, 20.293], [10.086, 0.331, 22.405], [5.225, 3.543, 16.677], [2.403, 3.234, 14.38], [4.456, 0.081, 16.465], [7.726, 0.242, 20.127], [1.143, 6.431, 12.113], [0.546, 0.439, 16.55], [4.877, 0.332, 13.65], [6.212, 2.774, 13.802], [4.877, 3.305, 19.569], [7.36, 10.232, 12.088], [3.833, 3.723, 18.085], [10.147, 5.58, 18.316], [1.503, 2.066, 16.712], [6.668, 3.514, 15.542], [8.468, 9.134, 13.13], [5.521, 9.227, 18.298], [0.283, 2.408, 18.048], [6.553, 0.129, 16.835], [6.655, 7.124, 15.654], [8.457, 3.701, 12.206], [0.921, 10.491, 14.578], [5.734, 1.327, 18.129], [9.559, 9.922, 14.452], [9.877, 8.405, 12.187], [8.318, 7.1, 16.488], [2.289, 3.93, 19.468]]}, "structure_after_r2SCAN": {"cell_angstrom": [10.5, 10.5, 29.0], "elements": "Si O O Si O O Si O O O O O O O O O O O Si Si O Si O O O O Si Si O O Si O O Si Si O Si O Si Si O O O O Si Si O O O O O O O Si Si O O O Si Si Si O O Si O O O Si O O O Si O Hf Hf O Hf O O O Hf O O Hf O O O O O O Hf Hf Hf O O O O Hf O Hf Hf O O Hf Hf O O Hf O Hf Hf O Hf O Hf O Hf O O O O O Hf O O Hf O O O Hf O O O O O O O O O O O Hf O Hf O Al O O O O O O O O Ta O Al Ta Ta O O Ta Ta O Ta O O O O O", "tags": "11011001011100100110111101100100010001010000011110010010001101101000101011122212211221222112121122221112122112222112111122112212112121122122111211111111111111111111111111", "positions_angstrom": [[5.032, 1.72, 13.003], [3.601, 6.837, 9.494], [6.627, 9.704, 5.206], [9.078, 2.543, 11.278], [9.222, 6.068, 11.378], [6.718, 4.893, 7.4], [4.509, 2.993, 8.114], [5.868, 2.957, 8.979], [7.6, 8.615, 7.498], [9.96, 1.378, 11.974], [7.65, 4.76, 9.857], [6.631, 10.349, 9.506], [5.556, 5.339, 5.063], [1.045, 4.351, 5.724], [4.014, 9.526, 9.569], [8.348, 3.036, 8.064], [1.243, 9.675, 5.337], [6.641, 5.628, 11.978], [2.004, 4.947, 12.013], [0.204, 8.68, 6.114], [4.608, 7.918, 11.651], [6.757, 0.693, 10.884], [3.687, 2.496, 13.337], [0.435, 7.502, 9.91], [4.457, 6.346, 7.183], [7.844, 1.819, 10.569], [4.556, 8.043, 10.043], [7.862, 9.688, 6.283], [9.864, 2.401, 6.027], [1.718, 4.416, 10.478], [4.021, 10.445, 8.223], [7.293, 3.114, 5.615], [2.915, 6.08, 5.09], [1.016, 3.159, 9.716], [3.371, 5.82, 8.246], [4.822, 3.277, 6.534], [7.117, 3.914, 8.644], [8.734, 8.79, 9.672], [1.555, 5.878, 5.98], [7.987, 5.055, 11.399], [3.652, 4.265, 8.663], [3.831, 10.454, 5.103], [1.917, 5.953, 7.561], [3.85, 1.557, 8.312], [6.113, 4.17, 6.062], [0.783, 0.68, 11.268], [6.107, 7.84, 9.522], [1.395, -0.015, 12.6], [5.415, 1.402, 11.426], [1.891, 1.73, 5.956], [5.171, 9.845, 7.241], [1.62, 1.815, 10.448], [8.015, 0.734, 6.772], [0.844, 2.901, 6.46], [10.495, 7.015, 11.385], [9.223, 9.119, 5.605], [2.683, 10.059, 7.388], [0.941, 3.118, 8.074], [10.331, 8.862, 9.276], [7.234, 8.894, 9.045], [2.395, 0.167, 5.901], [1.445, 4.036, 13.203], [4.75, 7.325, 14.466], [8.362, 2.306, 6.593], [0.394, 10.135, 10.096], [4.749, 7.971, 5.184], [0.517, 7.113, 5.722], [4.431, 6.442, 5.569], [3.58, 5.206, 12.254], [0.293, 8.938, 7.721], [9.972, 3.235, 10.149], [5.069, 9.499, 5.642], [6.342, 9.009, 15.406], [9.63, 0.238, 18.069], [5.043, 6.339, 12.766], [3.706, 8.908, 21.968], [4.823, 7.16, 22.256], [6.188, 0.157, 23.729], [2.375, 6.862, 19.589], [3.704, 5.413, 21.968], [4.821, 0.159, 22.254], [8.24, 1.678, 18.09], [2.457, 3.362, 16.099], [7.487, 8.902, 23.357], [3.706, 1.911, 21.966], [7.806, 7.424, 19.318], [8.956, 5.406, 21.968], [6.232, 1.903, 21.77], [8.631, 0.153, 23.779], [6.391, 5.234, 14.693], [9.246, 7.264, 18.12], [2.238, 8.907, 23.361], [1.0, 5.36, 19.71], [3.382, 3.661, 23.78], [2.921, 8.787, 18.165], [2.767, 1.67, 17.907], [8.631, 3.651, 23.778], [4.82, 3.662, 22.254], [8.636, 7.155, 23.785], [7.483, 1.902, 23.355], [6.686, 1.818, 19.646], [2.377, 0.104, 19.872], [2.253, 9.177, 14.801], [2.235, 1.909, 23.356], [4.305, 9.308, 14.722], [0.939, 3.659, 23.73], [8.957, 8.902, 21.968], [1.423, 8.705, 19.668], [8.151, 3.824, 16.411], [10.075, 7.154, 22.26], [10.071, 3.654, 22.255], [0.986, 8.898, 21.777], [7.486, 5.403, 23.357], [10.394, 0.373, 19.93], [6.635, 8.914, 19.803], [3.387, 7.161, 23.787], [3.953, 0.022, 18.487], [5.68, 6.742, 17.054], [7.071, 1.375, 15.638], [5.078, 0.144, 20.187], [6.234, 8.901, 21.773], [6.194, 7.155, 23.73], [1.352, 1.914, 19.719], [3.65, 5.364, 17.798], [6.189, 3.657, 23.728], [2.235, 5.41, 23.36], [0.045, 8.804, 18.187], [0.982, 1.903, 21.772], [7.595, 3.606, 19.574], [9.007, 3.554, 18.287], [6.233, 5.404, 21.772], [8.118, 9.586, 17.336], [0.984, 5.403, 21.774], [10.35, 3.573, 20.122], [7.503, 7.624, 13.624], [3.381, 0.16, 23.779], [8.955, 1.902, 21.964], [1.398, 1.666, 14.723], [0.944, 7.154, 23.736], [0.94, 0.159, 23.73], [10.414, 7.154, 20.116], [4.194, 7.207, 18.437], [5.058, 7.378, 20.139], [10.071, 0.153, 22.255], [5.219, 3.382, 16.522], [2.394, 3.092, 14.301], [4.405, -0.095, 16.325], [7.714, 0.059, 19.907], [1.26, 6.4, 12.128], [0.543, 0.273, 16.453], [4.894, 0.196, 13.556], [6.231, 2.637, 13.625], [4.856, 3.138, 19.411], [7.384, 10.162, 12.023], [3.802, 3.555, 17.926], [10.11, 5.405, 18.171], [1.475, 1.904, 16.599], [6.655, 3.366, 15.387], [8.465, 9.036, 13.069], [5.51, 9.06, 18.138], [0.246, 2.239, 17.916], [6.534, -0.025, 16.707], [6.662, 6.968, 15.557], [8.505, 3.729, 12.209], [0.886, 10.35, 14.497], [5.685, 1.159, 17.979], [9.51, 9.831, 14.41], [9.945, 8.338, 12.196], [8.356, 6.94, 16.324], [2.256, 3.762, 19.294]]}, "run_times": ["melt and quench of 2 cells with the learned potential PET-MAD, 64 runs (170 atoms): 2,696 to 5,265 s each on 4 vCPUs (AMD EPYC, Intel Xeon).", "r²SCAN relaxation, 128 runs (170 atoms): 122 to 1,030 s each on 16 vCPUs (AMD EPYC, Intel Xeon).", "HSE06 single point, 4 runs (170 atoms): 577 to 1,175 s each on 16 vCPUs (Intel Xeon)."]}